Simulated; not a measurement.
{"reaction": "GaMe2Cl + NH3 → GaMe2(NH2) + HCl", "what": "Exchange of Cl in chlorodimethylgallium with NH3, in the gas", "ligands": {"Me": "methyl", "NH2": "amido"}, "about": "Each species is calculated as one uncharged molecule in vacuum, in its lowest form found, whatever its form in a real solid, liquid or vapour. Molecules are chosen to fill series, and some have never been made.", "series": ["Exchange of Cl in MMe2Cl with NH3, in the gas", "Exchange of X in GaMe2X with NH3, in the gas", "Exchange of Cl in GaMe2Cl with a co-reactant, in the gas"], "method": {"program": "The DFT code, in Gaussian basis sets, with all electrons and scalar relativity (X2C).", "structures": "Shapes, conformers and spins were searched with the learned potential OrbMol-v2. The lowest few of each spin were then relaxed in PBE0-D3(BJ), which also gave the harmonic vibrations. That used x2c-TZVPPall on C and H, and the energies' basis on other atoms.", "energies": "Single points on those structures, each with a search for lower electronic states, in x2c-TZVPPall (quadruple zeta from K on) with added diffuse functions, and with no counterpoise correction. Open shells are unrestricted, and so is a singlet where that lowers it. Each species has the spin that is lowest in ωB97M-V, which is the main method. ωB97M(2) is a double hybrid.", "CCSD(T)": "On restricted Hartree–Fock orbitals, in x2c-TZVPPall, plus MP2's change on going to x2c-QZVPPall with added diffuse functions. Hf to Hg instead have cc-pwCVTZ-PP and cc-pwCVQZ-PP, with core potentials. The valence is correlated, with any shells just under it, and the rest is frozen. It isn't extrapolated to a complete basis.", "thermal_terms": "An ideal gas at 1 bar, of rigid rotors with PBE0-D3(BJ)'s unscaled harmonic vibrations. The entropy of modes under about 100 cm⁻¹ is damped by Grimme's formula. Only one conformer counts, so entropies and free energies of floppy molecules are rough. All the methods share these terms, and the spin–orbit shift.", "charges_and_bond_orders": "Intrinsic charges and spin populations come from the DFT code's own form of intrinsic atomic orbitals, and bond orders are Wiberg–Mayer indices in similar orbitals.", "spin_orbit_coupling": "Only degenerate radicals' first-order lowering is counted, from their PBE0 orbitals, or for a free atom from the DFT code's built-in PBE atom."}, "check_against_measurements": "This reaction counts as unchecked, as the check had too few cases like it. On 30 measured exchange enthalpies (nearly all the mean, per ligand, of replacing all of a centre's halides, methyls or hydrides with HF or water), ωB97M-V is off by a mean of 5 kJ/mol (11%), and passes the marks that were set beforehand.", "check_of_the_search": "Of 139 random reactions that were searched again, with 2.5 times the effort and other random starts, 0 of 263 species and 2 of 32 saddles came out over 4 kJ/mol lower. The largest fall in a barrier was 41 kJ/mol (13%). The reaction enthalpies moved by a mean of 0.1 kJ/mol (0.04%). That leaves out 1 whose repeat hadn't ended.", "products_less_reactants": {"enthalpy_at_298_K_kJ_per_mol": {"ωB97M-V": 85.0, "PBE0-D3(BJ)": 88.1, "r²SCAN-D4": 87.5, "ωB97M(2)": 82.9, "CCSD(T)": 80.0}, "agreement": "The 5 values agree on its sign. They span 8 kJ/mol, or 10% of ωB97M-V's.", "its_parts_kJ_per_mol": {"ωB97M-V electronic energy": 94.2, "spin–orbit shift": 0.0, "PBE0-D3(BJ) zero-point energy": -9.6, "heating to 298 K": 0.4}, "PBE0-D3(BJ)_entropy_at_298_K_J_per_mol_K": -1, "ωB97M-V_Gibbs_energy_at_1_bar_kJ_per_mol": {"298 K": 85, "500 K": 85, "700 K": 84}, "D3(BJ)_dispersion's_part_of_PBE0's_value_kJ_per_mol": 0.2}, "barrier": {"path": "One step, in the reactant's spin, in which one molecule of the co-reactant binds to the centre, and passes a hydrogen to the leaving ligand's donor atom. No other mechanism was searched, and one may be faster. Any complex of the two reactants isn't calculated here. Where a Lewis acid meets a base such as NH3 or H2O, the barrier from their complex can be higher by 100 kJ/mol or more.", "no_result": "In 48 tries the learned potential OrbMol-v2 found no saddle point that joins these reactants and products. That doesn't show that there is none."}, "species": [{"species": "GaMe2Cl", "name": "chlorodimethylgallium", "formula": "C2H6ClGa", "spin": "singlet", "starts_relaxed": {"by the learned potential": 16, "by DFT, until clearly higher": 1}, "in_PBE0-D3(BJ)": {"bonds_to_the_centre": [{"ligand": "Me", "count": 2, "distances_Å": {"Ga–C": 1.942}, "bond_order": 0.88, "relaxed_force_constant_N_per_m": 244, "ligand's_intrinsic_charge_e": -0.28}, {"ligand": "Cl", "count": 1, "distances_Å": {"Ga–Cl": 2.169}, "bond_order": 0.94, "relaxed_force_constant_N_per_m": 205, "ligand's_intrinsic_charge_e": -0.37}], "angles_degrees": {"C–Ga–C": [133], "C–Ga–Cl": [113]}, "centre's_charge_e": {"intrinsic": 0.92, "Bader": 1.39}, "dipole_moment_D": 2.95, "highest_filled_level_eV": -7.84, "orbital_gap_eV": 6.94, "zero_point_energy_kJ_per_mol": 191.0, "entropy_at_298_K_J_per_mol_K": 356, "strongest_harmonic_infrared_bands_[cm⁻¹,km/mol]": [[383, 60], [619, 42], [750, 32], [786, 71], [1230, 17]], "atoms_Å": "Ga 0.000 0.000 0.000; C 0.459 -0.712 -1.748; H -0.442 -0.772 -2.360; H 1.148 -0.028 -2.246; H 0.916 -1.699 -1.684; C 0.182 -0.686 1.807; H 0.639 -1.675 1.826; H -0.803 -0.737 2.275; H 0.790 0.001 2.398; Cl -0.910 1.967 -0.086"}}, {"species": "NH3", "name": "ammonia", "formula": "H3N", "smiles": "N", "spin": "singlet"}, {"species": "GaMe2(NH2)", "name": "amidodimethylgallium", "formula": "C2H8GaN", "spin": "singlet", "starts_relaxed": {"by the learned potential": 24, "by DFT, until clearly higher": 1}, "in_PBE0-D3(BJ)": {"bonds_to_the_centre": [{"ligand": "Me", "count": 2, "distances_Å": {"Ga–C": 1.954}, "bond_order": 0.88, "relaxed_force_constant_N_per_m": 236, "ligand's_intrinsic_charge_e": -0.31}, {"ligand": "NH2", "count": 1, "distances_Å": {"Ga–N": 1.816}, "bond_order": 1.05, "relaxed_force_constant_N_per_m": 359, "ligand's_intrinsic_charge_e": -0.34}], "angles_degrees": {"C–Ga–C": [127], "C–Ga–N": [116]}, "centre's_charge_e": {"intrinsic": 0.95, "Bader": 1.42}, "dipole_moment_D": 0.13, "highest_filled_level_eV": -7.02, "orbital_gap_eV": 6.63, "zero_point_energy_kJ_per_mol": 254.1, "entropy_at_298_K_J_per_mol_K": 360, "strongest_harmonic_infrared_bands_[cm⁻¹,km/mol]": [[271, 141], [599, 38], [688, 83], [766, 77], [776, 52]], "atoms_Å": "Ga 0.000 0.000 0.000; C -0.035 -1.938 0.251; H 0.243 -2.183 1.279; H -1.029 -2.348 0.070; H 0.675 -2.435 -0.411; C -1.507 1.236 0.142; H -1.174 2.244 0.392; H -2.037 1.286 -0.813; H -2.223 0.906 0.896; N 1.611 0.731 -0.411; H 2.460 0.205 -0.531; H 1.768 1.714 -0.547"}}, {"species": "HCl", "name": "hydrogen chloride", "formula": "HCl", "smiles": "Cl", "spin": "singlet"}], "run_times": ["search over shapes, conformers and spins, with the learned potential OrbMol-v2, 4 runs (2 to 12 atoms): 9 to 40 s each on 4 vCPUs (AMD EPYC).", "PBE0-D3(BJ) relaxations and vibrations, in the DFT code, 4 runs (2 to 12 atoms): 4 to 94 s each on 4 vCPUs (AMD EPYC).", "single points in four functionals, with PBE0's charges and bond orders, in the DFT code, 4 runs (2 to 12 atoms): 8 to 65 s each on 4 vCPUs (AMD EPYC).", "CCSD(T) in a triple-zeta basis, and MP2 in a quadruple-zeta one, in the DFT code (10 atoms): 34 s on 8 vCPUs (AMD EPYC).", "CCSD(T) in a triple-zeta basis, and MP2 in a quadruple-zeta one, in the DFT code, 2 runs (2 to 4 atoms): 3 s each on 4 vCPUs (AMD EPYC).", "CCSD(T) in a triple-zeta basis, and MP2 in a quadruple-zeta one, in the DFT code (12 atoms): 15 s on 16 vCPUs (AMD EPYC).", "search for the saddle point, with the learned potential OrbMol-v2 (14 atoms): 705 s on 4 vCPUs (AMD EPYC)."]}